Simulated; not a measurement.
{"fragment": "H", "formula": "H", "covered_by": "I*, 6 in the cell, or 5.7 a nm²", "face": "δ-Ni₂Si(100)", "about": "Part of a network of reactions for the thermal atomic layer deposition of Ni2Si on itself. The slab was cut from the crystal at rev-vdW-DF2's lattice (a = 5.016, b = 3.715, c = 7.040 Å), and is 6.9 Å thick, with its lowest 44% of atoms held and Ni outermost. In rev-vdW-DF2 it had the lowest surface energy, by only 1 to 3%, of 57 endings of 9 low-index faces that aren't polar, each in its smallest cell, at chemical potentials midway between those of the film's equilibria with its two neighbouring solids. In rev-vdW-DF2's tests of this slab with Cl, CO and an adatom, a finer k-mesh than the energies' moved an energy of adsorption by up to 0.007 eV (0.5%), a wider cell (where the site was the same) by 0.009 eV (0.7%), and more held layers by 0.07 eV (5.0%), where the percentages are of those energies' mean size. The film is taken to be this form of the crystal, though it may grow in another, or be amorphous.", "method": "Plane-wave PAW DFT in our DFT code. rev-vdW-DF2 made the structures and vibrations, from starts that learned potentials proposed, and r²SCAN+rVV10, optB88-vdW and RPBE are single points on those structures. optB88-vdW is close kin to rev-vdW-DF2, so their agreement shows little. RPBE has no dispersion, so it binds large fragments too weakly, to the slab and to each other. A star marks what is adsorbed. Energies are electronic, with no zero-point energy unless they say so. PET-MAD ran with D3 dispersion. The slab is Ni48Si24, with its lowest 32 atoms held, in a cell of 1.05 nm² by 22.5 Å, with a dipole correction. Its k-mesh is 2×2 shifted for structures and 3×3 for energies, which are extrapolated from a Gaussian smearing of 0.2 eV. Each energy had a search for lower electronic states. rev-vdW-DF2's also tested for a magnet, and the other methods have spin only where it found one. In a bond or a structure the slab's atoms are marked (s) and the layer's (l), and z is from the slab's highest atom under the layer alone. Atoms count as bonded within 1.22 times the sum of their covalent radii plus 0.1 Å, and hollows of different stacking aren't told apart. Wavenumbers are with the slab held still, so by the reduced mass the stretch of a bond to one of its atoms is too low, by up to about half where that atom is much the lighter. The layer is held still too, so the stretch of a heavy atom's bond to one of its light atoms can be several times too low. The layer's copies are spectators, and whatever the equation names is added to them. Every structure has that same count, which stay whole on the slab but are arranged anew, and its energy is taken against the layer alone, as its own search arranged it, which needn't be the lowest way. What is added can squeeze the spectators into the rest of a small cell, which can cost more than on a wide face at this coverage. Only a metal atom that is added, bare or in a complex, may bond to spectators, and not if one of its ligands is their like. Any other bond to one counts as another species, and so as another step. Whether such a layer would form, or last at a process's temperature, isn't tested here.", "the_layer_alone_in_rev-vdW-DF2": {"copies_by_their_bonds": {"I to 1 Ni and 1 Si": 4, "I to 2 Ni": 2}}, "known_errors": ["Against 9 binding energies of H, O and small molecules on Ru, Rh and Ir, derived from measurements, the mean absolute error was 0.33 eV (29% of the mean size) in rev-vdW-DF2, 0.49 (43%) in r²SCAN+rVV10, 0.33 (29%) in optB88-vdW and 0.29 (25%) in RPBE. In rev-vdW-DF2, all of them were too strong. RPBE's error is mostly that of NH₃ and two alkanes, which it binds too weakly or not at all. In rev-vdW-DF2, 7 differences between them of over 0.2 eV (0.61 on average) were 25% off, and 100% had the right sign. So rev-vdW-DF2 missed our pass mark (0.2 eV and 25%, with differences under 50% off and 85% right in sign). Trends between faces are barely tested. No measured case had a halogen, a precursor or a large ligand, or was on Mo or a compound.", "That check is of clean faces. Among spectators only two values were checked, water's binding among O on Ru and CO's barrier to burning among O on Rh (with 0.44 of a layer, against the measured 0.5), and the mean absolute error was 0.18 eV (20% of the mean size) in rev-vdW-DF2, 0.33 (37%) in r²SCAN+rVV10, 0.18 (21%) in optB88-vdW and 0.27 (30%) in RPBE. These are too few for a pass.", "A lower arrangement may exist. A fragment that is no step's reactant has seldom had such a start.", "Of 161 random states and tops on covered faces, a search twice as long from another seed found one lower by over 0.1 eV for 29 (18%), by 1.12 eV at most, and only a higher one for 25. It found one for 1 of the 2 that had none.", "In 14 random cases with no spin in the narrower cells, VASP's r²SCAN+rVV10 gave the saddles' heights over their two ends within 0.008 eV of this program's on average (1.0% of their mean size), and 0.04 eV at worst."], "search": "The learned potential PET-MAD relaxed 64 starts, and then 32 changes to the lowest. Some were set aside, as it bonded to a spectator (8 starts). Another learned potential relaxed the lowest again. DFT relaxed 5 of the proposed structures.", "reaction": "0.5 H2(g) → H*", "its_energy_eV": {"covered": {"rev-vdW-DF2": -0.26, "r²SCAN+rVV10": -0.4, "optB88-vdW": -0.12, "RPBE": 0.05, "range": "0.45 eV, 217% of their mean size (0.28 eV without RPBE)", "signs": "differ, but only by RPBE's"}, "clean": {"rev-vdW-DF2": -0.27, "r²SCAN+rVV10": -0.34, "optB88-vdW": -0.22, "RPBE": -0.18}}, "rise_from_the_clean_face_eV": {"rev-vdW-DF2": 0.01, "r²SCAN+rVV10": -0.06, "optB88-vdW": 0.1, "RPBE": 0.23, "range": "0.29 eV, of values near zero (0.16 eV without RPBE)", "signs": "differ"}, "in_rev-vdW-DF2": {"bonded": "H to 2 Ni", "bonded_on_the_clean_face": "H to 2 Ni", "bonds_to_the_slab_Å": {"H1–Ni(s)": [1.61, 1.66]}, "bader_charge_e": -0.18, "work_function_eV": {"the_layer_alone": 5.16, "with_it": 5.05}, "wavenumbers_cm-1": "369 1088 1384", "to_the_nearest_spectators_Å": ["H1–I(l) 2.95", "H1–I(l) 3.24", "H1–I(l) 4.29"], "structure_Å": "H1 0.00 0.00 0.65; Ni(s) 0.51 0.72 -0.70; Ni(s) -1.19 -0.99 0.06; I(l) -2.64 -0.11 1.96; I(l) 2.49 -1.69 1.85; I(l) -1.63 3.81 1.74"}, "run_times": ["a search for a fragment's layers with the learned potential PET-MAD (82 atoms): 1,012 s on 16 vCPUs (AMD EPYC).", "anneals by molecular dynamics, and relaxations with a learned potential, and not DFT (78 atoms): 115 s on one shared H100.", "relaxations with a learned potential, and not DFT, 2 runs (78 to 79 atoms): 1 s each on one shared H100.", "rev-vdW-DF2 relaxation of a slab in our DFT code, 10 runs (78 to 79 atoms): 49 to 240 s each on 16 vCPUs (AMD EPYC, Intel Xeon).", "rev-vdW-DF2 single point on a slab in our DFT code, with a search for lower electronic states, 4 runs (78 to 79 atoms): 29 to 896 s each on 16 vCPUs (AMD EPYC, Intel Xeon).", "a search for a fragment's poses with the learned potential PET-MAD (73 atoms): 54 s on 16 vCPUs (AMD EPYC).", "a search for a fragment's poses among spectators with the learned potential PET-MAD (79 atoms): 256 s on 16 vCPUs (Intel Xeon).", "r²SCAN+rVV10 single point on a slab in our DFT code, with a search for lower electronic states, 2 runs (78 to 79 atoms): 144 to 155 s each on 16 vCPUs (AMD EPYC).", "optB88-vdW single point on a slab in our DFT code, with a search for lower electronic states, 2 runs (78 to 79 atoms): 64 to 72 s each on 16 vCPUs (AMD EPYC, Intel Xeon).", "RPBE single point on a slab in our DFT code, with a search for lower electronic states, 2 runs (78 to 79 atoms): 38 to 60 s each on 16 vCPUs (AMD EPYC).", "rev-vdW-DF2 force constants of an adsorbate by finite differences in our DFT code (79 atoms): 255 s on 16 vCPUs (Intel Xeon)."]}